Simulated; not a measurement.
{"formula": "La11Co5In", "space_group": "C2/m", "property": "relaxed structure and formation energy", "method": {"name": "r²SCAN", "program": "dft", "known_error": "On alloys and other crystals with few anions or none in our tests, it missed measured formation enthalpies by 0.05 eV per atom and volumes by 1.5% on average. Its competing phases and elements may have used any of our builds. Put on one zero, their energies agreed within 0.13 meV per atom in nine of ten, but about one magnetic run in fifty ended in another state."}, "notes": ["A learned potential took the relaxation's first steps, and DFT finished it. No distortion of lower symmetry was looked for, except any that an order of spins or orbitals brings, so the crystal may be unstable against one.", "The hull is built from a list of measured and predicted phases of these elements, in the same method. Most of those were relaxed by a learned potential and then loosely by DFT, which in a few left the potential's cell as it was.", "In our tests the cohesive energies of 22 transition metals missed by 0.4 eV per atom on average, and a compound carries its elements' errors in proportion.", "The states at the Fermi level are averaged over about 0.1 eV.", "A label such as La1 counts that element's sites, in the structure's order.", "The formation energy is relative to double hcp La, ferromagnetic fcc Co (lower in r²SCAN than its usual form) and tetragonal In.", "Our list of phases has no other structure of this formula, so none was compared.", "r²SCAN puts the magnetic metals Cr, Fe and Co too low in energy beside many of their compounds, so one that has been made can seem unstable, most of all where that element is among its competing phases. In our tests, the formation energies of CoSb, Co₂P, Zr₂Co, HfCo₂, FeGe, FeSi and Cr₃Si lay about 0.1 to 0.2 eV per atom above measured ones, but those of Pt's alloys with Cr or Fe (CrPt₃, FePt, FePt₃ and Fe₃Pt) lay about as far below."], "caution": "Some of these results are doubtful; see the notes after them.", "structure": {"cell": {"a": 11.201, "b": 13.736, "c": 6.955, "beta": 114.23}, "sites": [["La", "2a", 0, 0, 0], ["La", "4i", 0.3482, 0, 0.1302], ["La", "8j", 0.0873, 0.2313, 0.8114], ["La", "8j", 0.2119, 0.3774, 0.4462], ["Co", "2d", 0, 0.5, 0.5], ["Co", "8j", 0.176, 0.1794, 0.1865], ["In", "2c", 0, 0, 0.5]], "relaxed_in": "r²SCAN", "before_relaxation": {"source": "a calculated one from the Alexandria database", "space_group": "C2/m", "cell": {"a": 11.097, "b": 13.704, "c": 6.954, "beta": 113.06}, "sites": [["La", "2a", 0, 0, 0], ["La", "4i", 0.3455, 0, 0.1238], ["La", "8j", 0.0865, 0.2325, 0.8071], ["La", "8j", 0.2086, 0.3777, 0.4369], ["Co", "2d", 0, 0.5, 0.5], ["Co", "8j", 0.1743, 0.1762, 0.1853], ["In", "2c", 0, 0, 0.5]]}}, "values": {"formation_energy_eV_per_atom": -0.053, "energy_above_hull_meV_per_atom": 90, "cohesive_energy_eV_per_atom": 4.13, "band_gap_eV": 0.0, "states_at_fermi_level_per_eV_per_atom": 0.74, "unenhanced_sommerfeld_coefficient_mJ_per_K2_per_mol_of_atoms": 1.75, "density_g_per_cm3": 6.59, "volume_Å3_per_atom": 28.7, "magnetic_order": "ferromagnetic", "kind_of_order_is_decided_in_this_method": false, "net_moment_μB_per_formula_unit": 0.2, "dimensions_of_bonding": 3, "is_polar": false, "nearest_neighbours_Å": {"La–Co": 2.43, "La–In": 3.48}, "neighbours": {"La1": "4 Co at 3.09 Å, 2 In at 3.48 Å and 6 La (2 at 3.62 and 4 at 3.72 Å)", "La2": "3 Co (1 at 2.43 and 2 at 3.25 Å) and 5 La (1 at 3.62, 2 at 3.69 and 2 at 3.75 Å)", "La3": "3 Co (1 at 2.48, 1 at 2.92 and 1 at 3.04 Å), 8 La at 3.55 to 3.95 Å and 1 In at 3.74 Å", "La4": "3 Co (1 at 2.47, 1 at 3.06 and 1 at 3.20 Å), 6 La at 3.37 to 3.92 Å and 1 In at 3.52 Å", "Co1": "6 La (2 at 2.43 and 4 at 3.06 Å, the nearest two 180° apart)", "Co2": "7 La (2 at 2.47 to 2.48 and 5 at 2.92 to 3.25 Å, the nearest two 173° apart)", "In": "10 La (2 at 3.48, 4 at 3.52 and 4 at 3.74 Å)"}, "shortest_distances_of_other_pairs_Å": {"Co–Co": 3.73}, "lowest_mixture_of_other_formulas": [{"formula": "LaCo", "space_group": "P6_3/mmc", "share_of_atoms": 0.405, "formation_energy_eV_per_atom": -0.07, "structure_is_from": "our own calculations"}, {"formula": "La4Co", "space_group": "I4_1/amd", "share_of_atoms": 0.359, "formation_energy_eV_per_atom": -0.05, "structure_is_from": "Alexandria"}, {"formula": "La8CoIn3", "space_group": "P6_3mc", "share_of_atoms": 0.235, "formation_energy_eV_per_atom": -0.41, "structure_is_by_analogy": true}], "energy_above_that_mixture_meV_per_atom": 90}, "notes_on_the_results": {"notes": ["The magnetic order is undecided, since no order with opposed spins was tried. DFT often gives a metal weak moments that the real one lacks, so this one's may not be real."]}, "run_times": {"relaxation_and_ground_state": ["The learned potential PET-OMat, first guess at the structure, which DFT may not use (17 atoms): 8 s on 4 vCPUs (AMD EPYC).", "r²SCAN single point (17 atoms, 24 k-points, spin-polarised): 1.9 min on 4 vCPUs (Intel Xeon).", "r²SCAN single point, 5 runs (17 atoms): from 14 s (100 k-points, light settings) to 1.9 min (175 k-points, spin-polarised) on 16 vCPUs, summing to 3.5 min.", "r²SCAN relaxation, 2 runs (17 atoms, 90 k-points, spin-polarised): 2.7 min (9 steps) and 4.0 min (8 steps) on 16 vCPUs.", "r²SCAN single point with band energies (17 atoms, 175 k-points, bands at 172 k-points, spin-polarised): 2.7 min on 16 vCPUs (AMD EPYC).", "Together these used 3.6 vCPU-hours."]}}